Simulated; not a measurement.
{"series": "the step X–H + H on an anion → bare X + H₂, in a cell of charge +1 (X is the site's own atom), at the dangling bonds in a stack of SiO₂ on the polar faces of 4H-SiC", "what_changes": "the site", "about": "These values are gathered from the members' own records, and the series may have further members that aren't given here. A pair of members is compared in the methods that have both. The methods disagree on it if two put it in opposite orders, each by more than any stated margin, and it's otherwise too close to tell if one is within that margin. Signs are counted likewise. A percentage is null where the mean size is within the margin. Agreement between methods doesn't show that they're right.", "quantities": [{"quantity": "the barrier from the start, in eV", "methods_and_checks": ["Plane-wave PAW DFT, with waves that fade out about a cutoff of 510 eV and end at 561, the one k-point (¼, ¼, ¼) and 0.01 eV of Gaussian smearing. A learned potential proposed each route, and r²SCAN and HSE06 each relaxed its ends and its elastic band, unless a member's note says otherwise. The other hybrids are single points on HSE06's path, and the other functionals on r²SCAN's. Each member has its own lowest route, so the partner atoms can differ, as well as what the series changes. A route has a start and an end. Each is this route's own local minimum, with the reactants or the products side by side, and their lowest form can lie well under it. A site alone was relaxed once from the clean stack's structure, with no search for lower forms. Against 10 measured activation energies of H₂'s reaction with dangling bonds and of the H's loss, with zero-point terms, HSE06 was 0.35 eV off on average (16% of their size). That missed our marks, but beat predicting no change between like cases. The others' mean misses were: HISS 0.36 eV (17%), r²SCAN 0.39 eV (18%). At the Si and Ge of a channel, its barriers counted from H₂ in the gas were on average 0.33 eV too low (21%), and its energies to free an H atom 0.48 eV too high (18%). Some of the measured barriers count from H₂ dissolved in the oxide, which could move that first error by 0.1 eV (6%) either way. Those are all in Si, SiGe, SiC or SiO₂, and no other material's, passivant's or step's energy was checked. For SiO₂ on the polar faces of 4H-SiC, the HSE06 barrier for holes from 4H-SiC into amorphous SiO₂, at its (0001) face, is 0.64 eV (23%) under the median of 4 laboratories' measurements, which span 1.1 eV. For SiO₂ on the polar faces of 4H-SiC, the HSE06 barrier for electrons from the valence edge of 4H-SiC into amorphous SiO₂, at its (0001) face, is 0.72 eV (12%) under one laboratory's measurement."], "members": [{"member": "a dangling bond on C, backed by three Si, at H184, 0.8 Å into the 4H-SiC from interface 2, the C face, (000-1), of 4H-SiC under SiO₂", "HSE06": 3.89, "HISS": 4.13}, {"member": "a dangling bond on Si, backed by three C, at H183, 0.8 Å into the 4H-SiC from interface 1, the Si face, (0001), of 4H-SiC under SiO₂", "note": "In HSE06 and r²SCAN the end's H₂ is stretched, so it is bound to the site and not free.", "HSE06": 0.9, "HISS": 1.05, "r²SCAN": 0.8}, {"member": "a dangling bond on Si, backed by three O, at H189, 4.6 Å into the amorphous SiO₂ from interface 1, the Si face, (0001), of 4H-SiC under SiO₂", "note": "In HSE06 and r²SCAN the step between the relaxed ends differs from its name, as Si188–O244 also forms.", "HSE06": 1.21, "HISS": 1.28, "r²SCAN": 1.13}], "agreement": {"margin": 0.05, "all methods": {"on_each_member's_sign": {"agree": 3, "disagree": 0}, "on_each_pair's_order": {"agree": 3, "disagree": 0}}, "HISS against HSE06": {"on_each_member's_sign": {"agree": 3, "disagree": 0}, "on_each_pair's_order": {"agree": 3, "disagree": 0}, "mean_difference": 0.153, "mean_absolute_difference_as_percent_of_the_mean_size": 7.7, "mean_absolute_difference_in_changes_between_members_as_percent_of_their_mean_size": 5.7}, "r²SCAN against HSE06": {"on_each_member's_sign": {"agree": 2, "disagree": 0}, "on_each_pair's_order": {"agree": 1, "disagree": 0}, "mean_difference": -0.09, "mean_absolute_difference_as_percent_of_the_mean_size": 8.5, "mean_absolute_difference_in_changes_between_members_as_percent_of_their_mean_size": 6.5}}}, {"quantity": "the reverse barrier, in eV", "methods_and_checks": ["Plane-wave PAW DFT, with waves that fade out about a cutoff of 510 eV and end at 561, the one k-point (¼, ¼, ¼) and 0.01 eV of Gaussian smearing. A learned potential proposed each route, and r²SCAN and HSE06 each relaxed its ends and its elastic band, unless a member's note says otherwise. The other hybrids are single points on HSE06's path, and the other functionals on r²SCAN's. Each member has its own lowest route, so the partner atoms can differ, as well as what the series changes. A route has a start and an end. Each is this route's own local minimum, with the reactants or the products side by side, and their lowest form can lie well under it. A site alone was relaxed once from the clean stack's structure, with no search for lower forms. Against 10 measured activation energies of H₂'s reaction with dangling bonds and of the H's loss, with zero-point terms, HSE06 was 0.35 eV off on average (16% of their size). That missed our marks, but beat predicting no change between like cases. The others' mean misses were: HISS 0.36 eV (17%), r²SCAN 0.39 eV (18%). At the Si and Ge of a channel, its barriers counted from H₂ in the gas were on average 0.33 eV too low (21%), and its energies to free an H atom 0.48 eV too high (18%). Some of the measured barriers count from H₂ dissolved in the oxide, which could move that first error by 0.1 eV (6%) either way. Those are all in Si, SiGe, SiC or SiO₂, and no other material's, passivant's or step's energy was checked. For SiO₂ on the polar faces of 4H-SiC, the HSE06 barrier for holes from 4H-SiC into amorphous SiO₂, at its (0001) face, is 0.64 eV (23%) under the median of 4 laboratories' measurements, which span 1.1 eV. For SiO₂ on the polar faces of 4H-SiC, the HSE06 barrier for electrons from the valence edge of 4H-SiC into amorphous SiO₂, at its (0001) face, is 0.72 eV (12%) under one laboratory's measurement."], "members": [{"member": "a dangling bond on C, backed by three Si, at H184, 0.8 Å into the 4H-SiC from interface 2, the C face, (000-1), of 4H-SiC under SiO₂", "HSE06": 0.43, "HISS": 0.41}, {"member": "a dangling bond on Si, backed by three C, at H183, 0.8 Å into the 4H-SiC from interface 1, the Si face, (0001), of 4H-SiC under SiO₂", "note": "In HSE06 and r²SCAN the end's H₂ is stretched, so it is bound to the site and not free.", "HSE06": 0.33, "HISS": 0.41, "r²SCAN": 0.3}, {"member": "a dangling bond on Si, backed by three O, at H189, 4.6 Å into the amorphous SiO₂ from interface 1, the Si face, (0001), of 4H-SiC under SiO₂", "note": "In HSE06 and r²SCAN the step between the relaxed ends differs from its name, as Si188–O244 also forms.", "HSE06": 0.74, "HISS": 0.81, "r²SCAN": 0.65}], "agreement": {"margin": 0.05, "all methods": {"on_each_member's_sign": {"agree": 3, "disagree": 0}, "on_each_pair's_order": {"agree": 2, "disagree": 0, "too_close_to_tell": 1}}, "HISS against HSE06": {"on_each_member's_sign": {"agree": 3, "disagree": 0}, "on_each_pair's_order": {"agree": 2, "disagree": 0, "too_close_to_tell": 1}, "mean_difference": 0.0433, "mean_absolute_difference_as_percent_of_the_mean_size": 11.3, "mean_absolute_difference_in_changes_between_members_as_percent_of_their_mean_size": 24.4}, "r²SCAN against HSE06": {"on_each_member's_sign": {"agree": 2, "disagree": 0}, "on_each_pair's_order": {"agree": 1, "disagree": 0}, "mean_difference": -0.06, "mean_absolute_difference_as_percent_of_the_mean_size": 11.2, "mean_absolute_difference_in_changes_between_members_as_percent_of_their_mean_size": 14.6}}}, {"quantity": "the reaction energy, in eV", "methods_and_checks": ["Plane-wave PAW DFT, with waves that fade out about a cutoff of 510 eV and end at 561, the one k-point (¼, ¼, ¼) and 0.01 eV of Gaussian smearing. A learned potential proposed each route, and r²SCAN and HSE06 each relaxed its ends and its elastic band, unless a member's note says otherwise. The other hybrids are single points on HSE06's path, and the other functionals on r²SCAN's. Each member has its own lowest route, so the partner atoms can differ, as well as what the series changes. A route has a start and an end. Each is this route's own local minimum, with the reactants or the products side by side, and their lowest form can lie well under it. A site alone was relaxed once from the clean stack's structure, with no search for lower forms. Against 10 measured activation energies of H₂'s reaction with dangling bonds and of the H's loss, with zero-point terms, HSE06 was 0.35 eV off on average (16% of their size). That missed our marks, but beat predicting no change between like cases. The others' mean misses were: HISS 0.36 eV (17%), r²SCAN 0.39 eV (18%). At the Si and Ge of a channel, its barriers counted from H₂ in the gas were on average 0.33 eV too low (21%), and its energies to free an H atom 0.48 eV too high (18%). Some of the measured barriers count from H₂ dissolved in the oxide, which could move that first error by 0.1 eV (6%) either way. Those are all in Si, SiGe, SiC or SiO₂, and no other material's, passivant's or step's energy was checked. For SiO₂ on the polar faces of 4H-SiC, the HSE06 barrier for holes from 4H-SiC into amorphous SiO₂, at its (0001) face, is 0.64 eV (23%) under the median of 4 laboratories' measurements, which span 1.1 eV. For SiO₂ on the polar faces of 4H-SiC, the HSE06 barrier for electrons from the valence edge of 4H-SiC into amorphous SiO₂, at its (0001) face, is 0.72 eV (12%) under one laboratory's measurement."], "members": [{"member": "a dangling bond on C, backed by three Si, at H184, 0.8 Å into the 4H-SiC from interface 2, the C face, (000-1), of 4H-SiC under SiO₂", "HSE06": 3.46, "HISS": 3.72}, {"member": "a dangling bond on Si, backed by three C, at H183, 0.8 Å into the 4H-SiC from interface 1, the Si face, (0001), of 4H-SiC under SiO₂", "note": "In HSE06 and r²SCAN the end's H₂ is stretched, so it is bound to the site and not free.", "HSE06": 0.57, "HISS": 0.65, "r²SCAN": 0.5}, {"member": "a dangling bond on Si, backed by three O, at H189, 4.6 Å into the amorphous SiO₂ from interface 1, the Si face, (0001), of 4H-SiC under SiO₂", "note": "In HSE06 and r²SCAN the step between the relaxed ends differs from its name, as Si188–O244 also forms.", "HSE06": 0.46, "HISS": 0.47, "r²SCAN": 0.48}], "agreement": {"margin": 0.05, "all methods": {"on_each_member's_sign": {"agree": 3, "disagree": 0}, "on_each_pair's_order": {"agree": 2, "disagree": 0, "too_close_to_tell": 1}}, "HISS against HSE06": {"on_each_member's_sign": {"agree": 3, "disagree": 0}, "on_each_pair's_order": {"agree": 3, "disagree": 0}, "mean_difference": 0.117, "mean_absolute_difference_as_percent_of_the_mean_size": 7.8, "mean_absolute_difference_in_changes_between_members_as_percent_of_their_mean_size": 8.3}, "r²SCAN against HSE06": {"on_each_member's_sign": {"agree": 2, "disagree": 0}, "on_each_pair's_order": {"agree": 0, "disagree": 0, "too_close_to_tell": 1}, "mean_difference": -0.025, "mean_absolute_difference_as_percent_of_the_mean_size": 8.7, "mean_absolute_difference_in_changes_between_members_as_percent_of_their_mean_size": 81.8}}}]}